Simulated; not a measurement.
{"formula": "Li2YZrF8", "space_group": "I-4", "property": "effective masses", "method": {"name": "r²SCAN without spin–orbit coupling or phonons, as the bare bands' conductivity masses, averaged over each edge's carriers at 300 K", "program": "The DFT code and BoltzTraP2 26.3.1"}, "notes": ["A carrier's mass is the harmonic mean over directions.", "The distance to the next band is the least at one k-point, among the states within 0.1 eV of the edge.", "A density-of-states mass is that of one band with both spins which would hold as many carriers.", "The moments are held in their order, which a real crystal may have lost at 300 K. Another order, even of nearly the same energy, can halve or double a heavy mass.", "Values are capped at 50 mₑ. A heavier mass is only rough, and the interpolation's noise can make it far too light.", "The remaining notes are on the crystal's structure and ground state.", "r²SCAN can choose the wrong magnetic order, or give one to a crystal that really has none."], "caution": "Some of these results are doubtful; see the notes after them.", "values": {"electron_mass_mₑ": 24, "electron_masses_by_direction_mₑ": {"in the ab plane": 20, "along c": 42}, "electron_density_of_states_mass_mₑ": 9.9, "effective_density_of_conduction_states_at_300_K_per_cm3": 7.8e+20, "conduction_bottom_at": "Γ", "distance_to_the_next_conduction_band_of_its_spin_eV": 0.66, "distance_to_the_conduction_bottom_of_the_other_spin_eV": 0.65, "hole_mass_mₑ": "over 50", "hole_masses_by_direction_mₑ": {"in the ab plane": "over 50", "along c": "over 50"}, "hole_density_of_states_mass_mₑ": 20, "effective_density_of_valence_states_at_300_K_per_cm3": 2.2e+21, "valence_top_at": "Γ", "distance_to_the_next_valence_band_of_its_spin_eV": "over 3", "distance_to_the_valence_top_of_the_other_spin_eV": "over 3"}, "structure": {"cell": {"a": 5.131, "c": 10.564}, "sites": [["Li", "2a", 0, 0, 0], ["Li", "2c", 0, 0.5, 0.25], ["Y", "2b", 0, 0, 0.5], ["Zr", "2d", 0, 0.5, 0.75], ["F", "8g", 0.1552, 0.2863, 0.9156], ["F", "8g", 0.1676, 0.7763, 0.3337]], "relaxed_in": "r²SCAN", "starting_structure": "a calculated one from the Alexandria database"}, "ground_state": {"method": "r²SCAN", "program": "dft", "energy_above_hull_meV_per_atom": 44, "magnetic_order": "ferromagnetic", "kind_of_order_is_decided_in_this_method": false}, "notes_on_the_results": {"notes": ["Holes, whose edge lies at Γ: 100 mₑ in the ab plane and 180 along c, with a harmonic mean of 120. Their density-of-states mass, that of one band with both spins which would hold as many carriers as all their valleys do, is 19.5 mₑ. At the edge's own wavevector, the next band of its spin lies 6.77 eV lower. Among the states within 0.1 eV of the edge, that vertical distance falls to about 6.66 eV. The other spin's edge lies about 6.66 eV lower.", "The gap of these bands, 1.40 eV, is well under HSE06's, 2.73, so their edges may be other states than the real ones, or have other shapes.", "The remaining notes are on the crystal's structure and ground state.", "The magnetic order is undecided, since the lowest states are too close to rank with confidence.", "Without a U, the gap in r²SCAN of a compound with moments on an open d shell can be several times too narrow."], "on_the_method": {"known_error": "We have no test on magnets or on bands as narrow as its electrons' and holes', whose masses depend strongly on the functional, and whose real carriers often hop as small polarons."}}, "run_times": {"this_property": ["r²SCAN single point with band energies, 4 runs (12 atoms, 300 k-points, spin-polarised): from 15 s (bands at 67 k-points) to 42 s (bands at 320 k-points) on 16 vCPUs (Intel Xeon), summing to 2.0 min.", "BoltzTraP2, band interpolation and Boltzmann transport (12 atoms, 2 bands, 70 irreducible k-points): 4 s on 4 vCPUs (Intel Xeon).", "Together these used 32 vCPU-minutes."]}}